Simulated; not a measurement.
{"formula": "Ti8Cu3Ag", "space_group": "P4/mmm", "property": "relaxed structure and formation energy", "method": {"name": "r²SCAN", "program": "dft", "known_error": "On alloys and other crystals with few anions or none in our tests, it missed measured formation enthalpies by 0.05 eV per atom and volumes by 1.5% on average. Its competing phases and elements may have used any of our builds. Put on one zero, their energies agreed within 0.13 meV per atom in nine of ten, but about one magnetic run in fifty ended in another state."}, "notes": ["A learned potential took the relaxation's first steps, and DFT finished it. No distortion of lower symmetry was looked for, except any that an order of spins or orbitals brings, so the crystal may be unstable against one.", "The hull is built from a list of measured and predicted phases of these elements, in the same method. Most of those were relaxed by a learned potential and then loosely by DFT, which in a few left the potential's cell as it was.", "In our tests the cohesive energies of 22 transition metals missed by 0.4 eV per atom on average, and a compound carries its elements' errors in proportion.", "The states at the Fermi level are averaged over about 0.1 eV.", "A label such as Ti1 counts that element's sites, in the structure's order.", "The formation energy is relative to ω-Ti (lower in r²SCAN than its usual form), fcc Cu and fcc Ag.", "Our list of phases has no other structure of this formula, so none was compared."], "structure": {"cell": {"a": 2.928, "c": 21.921}, "sites": [["Ti", "2g", 0, 0, 0.1644], ["Ti", "2g", 0, 0, 0.321], ["Ti", "2h", 0.5, 0.5, 0.0782], ["Ti", "2h", 0.5, 0.5, 0.4066], ["Cu", "1a", 0, 0, 0], ["Cu", "2h", 0.5, 0.5, 0.243], ["Ag", "1b", 0, 0, 0.5]], "relaxed_in": "r²SCAN", "before_relaxation": {"source": "a guess, made by putting other elements into another crystal's structure, and relaxing or resizing it with learned potentials", "space_group": "P4/mmm", "cell": {"a": 2.94, "c": 21.833}, "sites": [["Ti", "2g", 0, 0, 0.1644], ["Ti", "2g", 0, 0, 0.3195], ["Ti", "2h", 0.5, 0.5, 0.0776], ["Ti", "2h", 0.5, 0.5, 0.4059], ["Cu", "1a", 0, 0, 0], ["Cu", "2h", 0.5, 0.5, 0.2419], ["Ag", "1b", 0, 0, 0.5]]}}, "values": {"formation_energy_eV_per_atom": -0.099, "energy_above_hull_meV_per_atom": 0, "cohesive_energy_eV_per_atom": 4.43, "band_gap_eV": 0.0, "states_at_fermi_level_per_eV_per_atom": 0.49, "unenhanced_sommerfeld_coefficient_mJ_per_K2_per_mol_of_atoms": 1.15, "density_g_per_cm3": 6.02, "volume_Å3_per_atom": 15.67, "magnetic_order": "none", "dimensions_of_bonding": 3, "is_polar": false, "nearest_neighbours_Å": {"Ti–Cu": 2.68, "Ti–Ti": 2.79, "Ti–Ag": 2.91}, "neighbours": {"Ti1, Ti2 and Ti3": "4 Cu at 2.68 to 2.69 Å and 9 Ti (8 at 2.79 to 2.93 and 1 at 3.43 Å)", "Ti4": "8 Ti (4 at 2.79 and 4 at 2.93 Å) and 4 Ag at 2.91 Å [cuboctahedron]", "Cu1 and Cu2": "8 Ti at 2.68 to 2.69 Å and 4 Cu at 2.93 Å [cuboctahedron]", "Ag": "8 Ti at 2.91 Å and 4 Ag at 2.93 Å [cuboctahedron]"}, "lowest_mixture_of_other_formulas": [{"formula": "Ti2Cu", "space_group": "I4/mmm", "share_of_atoms": 0.667, "formation_energy_eV_per_atom": -0.117, "structure_is_from": "the Materials Project"}, {"formula": "Ti8CuAg3", "space_group": "P4/mmm", "share_of_atoms": 0.333, "formation_energy_eV_per_atom": -0.062, "structure_is_by_analogy": true}], "energy_above_that_mixture_meV_per_atom": 0}, "notes_on_the_results": {"notes": ["The relaxed crystal is itself among the listed phases, one built by analogy with a form of Ti₈NiCu₃.", "No lower state came from starting with parallel or opposed spins."]}, "run_times": {"relaxation_and_ground_state": ["The learned potential PET-MAD, first guess at the structure, which DFT may not use (12 atoms): 13 s on 4 vCPUs (AMD EPYC).", "r²SCAN single point, 10 runs (12 atoms): from 10 s (200 k-points, light settings) to 26 s (162 k-points, spin-polarised, light settings) on 4 vCPUs (AMD EPYC), summing to 2.8 min.", "r²SCAN single point, 4 runs (24 atoms, spin-polarised, light settings): from 14 s (81 k-points) to 21 s (100 k-points) on 16 vCPUs (AMD EPYC), summing to 70 s.", "r²SCAN relaxation (12 atoms, 196 k-points, 6 steps): 12 s on 16 vCPUs (AMD EPYC).", "r²SCAN single point with band energies (12 atoms, 242 k-points, bands at 126 k-points): 12 s on 16 vCPUs (AMD EPYC).", "Together these used 37 vCPU-minutes."]}}